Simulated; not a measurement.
{"formula": "Cs3La3ZrSe8", "space_group": "R-3m", "property": "spin–orbit splittings at the band edges", "method": {"name": "r²SCAN with spin–orbit coupling", "program": "dft", "known_error": "In our tests on 11 semiconductors with no atom heavier than tellurium, r²SCAN's split-off energies were typically 5% under the measured ones (in Carrier and Wei, arXiv:cond-mat/0403409), while its gaps are usually too narrow, and its spin splittings have had only one test against measurement (Sakano et al., arXiv:1205.3005)."}, "notes": ["The bands, and so the gap, were made self-consistent with spin–orbit coupling, with no atom moved.", "The crystal has an inversion, which with time reversal keeps every level twofold, so no band's spins are split.", "The remaining notes are on the crystal's structure and ground state.", "The gap in r²SCAN+rVV10 is typically 20 to 30% too narrow, by our tests."], "structure": {"cell": {"a": 8.621, "c": 25.359}, "sites": [["Cs", "9d", 0.5, 0, 0.5], ["La", "9e", 0.5, 0, 0], ["Zr", "3a", 0, 0, 0], ["Se", "6c", 0, 0, 0.2685], ["Se", "18h", 0.1524, 0.8476, 0.0605]], "relaxed_in": "r²SCAN+rVV10", "starting_structure": "a calculated one from the Alexandria database"}, "values": {"r²SCAN_gap_without_the_coupling_eV": 2.02, "r²SCAN_gap_with_the_coupling_eV": 1.89, "valence_top_at": "Γ", "conduction_bottom_at": "Γ", "valence_spin_splitting_meV": 0, "valence_spin_splitting_coefficient_α_eV_Å": 0, "conduction_spin_splitting_meV": 0, "conduction_spin_splitting_coefficient_α_eV_Å": 0}, "ground_state": {"method": "r²SCAN+rVV10", "program": "dft", "energy_above_hull_meV_per_atom": 35, "magnetic_order": "none"}, "notes_on_the_results": {"notes": ["Without the coupling, neither edge is a threefold level that lies clear of the other bands, so no split-off energy is given."]}, "run_times": {"this_property": ["r²SCAN single point, 2 runs (15 atoms): 15 s (25 k-points) and 33 s (108 k-points) on 4 vCPUs (Intel Xeon).", "r²SCAN single point with band energies (15 atoms, 25 k-points, bands at 28 k-points): 11 s on 16 vCPUs (Intel Xeon).", "r²SCAN single point with band energies (15 atoms, 25 k-points, bands at 3 k-points): 12 s on 4 vCPUs (Intel Xeon).", "r²SCAN+SOC single point with band energies (15 atoms, 25 k-points, with a search for the band edges over many further k-points): 24 s on 16 vCPUs (Intel Xeon).", "Together these used 13 vCPU-minutes."]}}